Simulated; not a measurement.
{"formula": "MnV3O8", "space_group": "C2", "property": "band gap and magnetic moments under pressure", "method": {"name": "r²SCAN+U (U = 1.7 eV on Mn and 1 eV on V), from cells of slightly less and more volume with the shape and atoms relaxed, at 0 K", "program": "dft", "known_error": "In our tests of r²SCAN on nine mostly stiff crystals without moments, the gap's dE/d ln V was on average 1.0 eV from the measured one and its dE/dP 7 meV per GPa, though a soft crystal's error per GPa can be many times that, and those tests say nothing of a magnet's slopes."}, "notes": ["The remaining notes are on the crystal's structure and ground state.", "In our tests on oxides, the gap in r²SCAN with a U missed measured ones by 0.5 eV on average, and was about as often too wide as too narrow.", "r²SCAN+U can choose the wrong magnetic order, or give one to a crystal that really has none."], "caution": "Some of these results are doubtful; see the notes after them.", "values": {"gap_slope_with_pressure_meV_per_GPa": null, "gap_slope_with_log_volume_eV": null, "least_direct_gap_slope_with_log_volume_eV": null, "log_moment_slope_with_log_volume": null, "hydrostatic_bulk_modulus_GPa": null}, "structure": {"cell": {"a": 8.254, "b": 8.232, "c": 8.087, "beta": 90}, "sites": [["Mn", "2a", 0, 0, 0], ["V", "2b", 0, 0.4555, 0.5], ["V", "4c", 0.2276, 0.7291, 0.2575], ["O", "4c", 0.1017, 0.8637, 0.1757], ["O", "4c", 0.115, 0.5816, 0.3696], ["O", "4c", 0.1384, 0.3282, 0.604], ["O", "4c", 0.1661, 0.1381, 0.8895]], "relaxed_in": "r²SCAN+U (U = 1.7 eV on Mn and 1 eV on V)", "starting_structure": "a calculated one from the Materials Project"}, "ground_state": {"method": "r²SCAN+U", "program": "dft", "energy_above_hull_meV_per_atom": 90, "band_gap_eV": 0.87, "magnetic_order": "antiferromagnetic"}, "notes_on_the_results": {"notes": ["Under pressure the structure rearranges, with atoms moving by up to 0.14 Å, so the numbers that follow may be far off, and don't count as results. With 2% less and more volume (steps of 0.02 in ln V), and the shape and atoms relaxed, in the same magnetic order, the pressure changes by +0.05 and −0.08 GPa, which is a bulk modulus of 3.4 GPa. Each 1% of volume changes a by 0.22%, b by 0.24% and c by 0.55%, and the angles too. The r²SCAN+U gap changes by +6 meV when squeezed and by +2 meV when stretched. Those make no single slope. The squeezed side alone gives a dE/d ln V of −0.32 eV and the stretched side 0.10, and neither counts as a result. The least direct gap changes by +10 meV when squeezed and by −1 meV when stretched. Those make no single slope. The squeezed side alone gives a dE/d ln V of −0.49 eV and the stretched side −0.07, and neither counts as a result. The integral of the spin density's size, which is 0.49 μB per atom, changes by +0.09% when squeezed and by −0.02% when stretched, so d ln m/d ln V is −0.03.", "The remaining notes are on the crystal's structure and ground state.", "The crystal's relaxation began in space group P1 with 12 atoms in the primitive cell, and ended within 0.03 Å of the higher symmetry of space group C2.", "Another structure of this formula, one from the Materials Project in space group Cm, lies 43 meV per atom below the crystal."]}, "run_times": {"this_property": ["r²SCAN+U relaxation in a fixed cell, 11 runs (24 atoms, 90 k-points, spin-polarised): from 1.9 min (1 step) to 14 min (7 steps) on 16 vCPUs, summing to 78 min.", "r²SCAN+U single point with band energies, 3 runs (24 atoms, 90 k-points, bands at 63 k-points, spin-polarised): 49 to 69 s each on 16 vCPUs (AMD EPYC), summing to 2.9 min.", "Together these used 21 vCPU-hours."]}}